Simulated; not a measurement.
{"formula": "Zn0.943Pb0.057Te", "space_group": "F-43m", "property": "random alloy", "of": {"alloy": "Zn1-xPbxTe", "x": 0.057}, "method": {"name": "r²SCAN+rVV10 on a special quasirandom cell of 70 atoms, at 0 K and without the entropy of mixing; the gap is HSE06's without spin–orbit coupling, self-consistent on one k-point, plus what a dense mesh adds in the end members, and with degenerate band edges averaged", "program": "The DFT code, and icet 4.0 for the arrangement", "known_error": "In our tests on 14 alloys of tetrahedral semiconductors, the gap (with spin–orbit coupling, where that was calculated) was on average 0.2 eV narrower than the measured one (mostly at low temperature)."}, "notes": ["In our tests two codes' mixing energies differed by up to 1.3 meV per atom, which here would be 0.05 eV in the interaction parameter.", "The cell holds only 2 Pb atoms, so it is a rough stand-in for a random alloy.", "The distances are means over each shared site's 4 nearest atoms.", "The formation energy is relative to hcp Zn, fcc Pb and trigonal Te.", "Coordinates of k are in the reciprocal axes of the conventional cell."], "caution": "Some of these results are doubtful; see the notes after them.", "values": {"band_gap_eV": 1.86, "band_gap_with_spin_orbit_eV": 1.8, "gap_type": null, "bowing_at_this_x_eV": null, "end_members_gaps_in_this_structure_eV": {"ZnTe": 2.32, "PbTe": 0.92}, "mixing_energy_meV_per_atom": 19.0, "interaction_parameter_eV_per_shared_site": 0.704, "formation_energy_eV_per_atom": -0.494, "density_g_per_cm3": 5.78, "volume_Å3_per_atom": 28.89, "volume_above_vegards_law_percent": -0.5, "mean_nearest_neighbour_distances_Å": {"Zn–Te": 2.64, "Pb–Te": 3.05}}, "structure": {"cell": {"a": 6.137}, "sites": [[{"Zn": 0.943, "Pb": 0.057}, "4a", 0, 0, 0], ["Te", "4c", 0.25, 0.25, 0.25]], "relaxed_in": "r²SCAN+rVV10", "starting_structure": "one between the relaxed ZnTe and PbTe, both begun in the structure of ZnTe, which is a measured one from the Crystallography Open Database"}, "ground_state": {"method": "r²SCAN+rVV10", "program": "dft", "energy_above_hull_meV_per_atom": 37}, "notes_on_the_results": {"notes": ["The valence top has only 9% of its weight near k = (0.11, 0.11, 0.11), unlike an end member's, so the gap counts as neither direct nor indirect. It may be narrower in a larger cell.", "The gap with spin–orbit coupling is HSE06's, less the 0.06 eV that the coupling takes from r²SCAN+rVV10's gap in this cell.", "The bowing has no value, since a band edge is unlike the end members'. Taken as they stand, the gaps would give 12.37 eV.", "That figure is of the gap from near k = (0.11, 0.11, 0.11) to Γ, which is 2.45 eV in ZnTe and 3.67 in PbTe.", "By a learned potential, PbTe would distort in this structure and gain 105 meV per atom. Its energy and volume leave that out, while the alloy's cell was free to distort, so the mixing energy may be too low, and the departure from Vegard's law may be the distortion's.", "Among measured and predicted phases the hull is of ZnTe (F-43m) and PbTe (Fm-3m), and lies 18 meV per atom below the end members in this structure, from which the mixing energy is taken.", "The structure is the supercell's average, in ZnTe's symmetry, and the atoms lie up to 0.64 Å from its sites. A learned potential took the relaxation's first steps, and DFT finished it."]}, "run_times": {"this_property": ["The learned potential PET-MAD, first guess at the structure, which DFT may not use, 2 runs (2 atoms): 12 to 14 s each on 4 vCPUs.", "r²SCAN+rVV10 single point, 4 runs (2 atoms): from 3 s (6×6×6 k-mesh, spin-polarised) to 7 s (280 k-points) on 4 vCPUs, summing to 16 s.", "r²SCAN+rVV10 relaxation (2 atoms, 6×6×6 k-mesh, 4 steps): 3 s on 4 vCPUs (AMD EPYC 9R45).", "r²SCAN+rVV10 single point with band energies, 3 runs (2 atoms): from 3 s (6×6×6 k-mesh, bands at 45 k-points) to 4 s (35 k-points, bands at 7 k-points) on 4 vCPUs, summing to 10 s.", "r²SCAN+rVV10+SOC single point with band energies, 3 runs (2 atoms): from 3 s (5×5×5 k-mesh, with a search for the band edges over many further k-points) to 6 s (35 k-points, bands at 7 k-points) on 4 vCPUs, summing to 13 s.", "r²SCAN+rVV10 single point, 3 runs (2 atoms): from 5 s (5×5×5 k-mesh, spin-polarised) to 22 s (280 k-points) on 4 vCPUs (Intel Xeon), summing to 33 s.", "r²SCAN+rVV10 relaxation, 4 runs (2 atoms): from 5 s (5×5×5 k-mesh, 2 steps) to 12 s (432 k-points, 3 steps) on 4 vCPUs (Intel Xeon), summing to 33 s.", "r²SCAN+rVV10 relaxation (70 atoms, 2×2×2 k-mesh, 10 steps): 4.0 min on 16 vCPUs (Intel Xeon).", "r²SCAN+rVV10 single point with band energies, 3 runs (2 atoms): from 5 s (6×6×6 k-mesh, bands at 13 k-points) to 12 s (6×6×6 k-mesh, bands at 69 k-points) on 4 vCPUs (Intel Xeon), summing to 28 s.", "r²SCAN+rVV10 single point with band energies (70 atoms, 1 k-point, bands at 5 k-points): 50 s on 16 vCPUs (Intel Xeon).", "The learned potential PET-MAD, relaxations of the shaken end members, with the choice of their supercell (70 atoms): 3.2 min on 4 vCPUs (AMD EPYC).", "HSE06 single point with band energies, 2 runs (2 atoms, bands at 7 k-points): 11 s (6×6×6 k-mesh) and 11 s (35 k-points) on 16 vCPUs (AMD EPYC).", "HSE06 single point with band energies, 2 runs (2 atoms, bands at 7 k-points): 14 s (35 k-points) and 18 s (6×6×6 k-mesh) on 16 vCPUs (Intel Xeon).", "icet and the learned potential PET-MAD, search for a special quasirandom structure, and its relaxation to start DFT from (70 atoms): 53 s on 4 vCPUs (AMD EPYC).", "r²SCAN+rVV10+SOC single point with band energies (2 atoms, 35 k-points, bands at 7 k-points): 21 s on 4 vCPUs (Intel Xeon).", "r²SCAN+rVV10+SOC single point with band energies (70 atoms, 1 k-point, bands at 2 k-points): 4.3 min on 16 vCPUs (Intel Xeon).", "HSE06 single point with unfolded bands (70 atoms, 1 k-point, bands at 2 k-points): 42 min on 16 vCPUs (Intel Xeon).", "Together these used 14 vCPU-hours.", "Of these, the runs added for a random alloy's supercell (methods run: a learned potential, r²SCAN+rVV10, HSE06, r²SCAN+rVV10+SOC) used 14 vCPU-hours.", "A calculation may also rest on runs that weren't added for it.", "Its runs, timed or not, include those on its pure end members."]}}